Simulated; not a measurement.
{"formula": "TiAgZnIn", "space_group": "P4mm", "property": "orbital make-up of the electronic states", "method": {"name": "r²SCAN, with Löwdin's projections of the states", "program": "our DFT code", "known_error": "In our tests on 61 crystals, our DFT code and VASP agreed within 0.05 eV on a centre and 1 point on a share nine times in ten, but another choice of orbitals often changes a share by 10 to 60% of itself, and typically moves a centre by 0.1 eV, or by 0.3 for an early metal's d and 0.7 for a metal's p."}, "notes": ["Our DFT code projects the states on free atoms' orbitals, made orthogonal by Löwdin's method, and our own script averages over energy, so counts and shares are approximate.", "A shell's centre is the mean energy of the middle 80% of its filled states, over all its element's atoms, and its marks are the means around their 10% and 90% points. Its count includes its share of the bonds, so a formally empty shell has one too.", "In our tests against measurement (in arXiv:1505.05245 and arXiv:2007.11150), r²SCAN put the d states of Zn and Cd 1.6 to 3.2 eV too high.", "Energies are from the Fermi level, and states are counted down to −12 eV, or −17 for Ti 3d, Zn 3d, In 5s and In 5p. A shell may have gaps between its marks, so its centre is a mean and needn't be a level. Weight in a distant band can pull a mark far out, and the centre too.", "Densities of states are of both spins, and are converged to about 5%, except beside narrow peaks and in dips. Those at the Fermi level are averaged over about 0.1 eV, so beside a steep edge they take in its tail.", "The rest of the states lies in shells that aren't named, such as most elements' outer s, or in no orbital, as between the atoms. Most metals' empty p shells aren't projected on, so their neighbours' counts and shares take in part of that weight.", "These states are calculated without spin–orbit coupling, which would split In 5p.", "The remaining notes are on the crystal's structure and ground state.", "r²SCAN can give a metal moments that are too large, or that the real one lacks, and can choose the wrong order."], "values": {"filled_shells": {"Ti 3d": {"electrons_per_atom": 3.1, "centre_eV": -1.63, "lower_mark_eV": -4.2, "upper_mark_eV": -0.4}, "Ag 4d": {"electrons_per_atom": 9.8, "centre_eV": -5.35, "lower_mark_eV": -6.7, "upper_mark_eV": -4.3}, "Zn 3d": {"electrons_per_atom": 10.0, "centre_eV": -7.57, "lower_mark_eV": -7.8, "upper_mark_eV": -7.0}, "In 5s": {"electrons_per_atom": 1.1, "centre_eV": -6.36, "lower_mark_eV": -9.3, "upper_mark_eV": -2.3}, "In 5p": {"electrons_per_atom": 2.5, "centre_eV": -3.52, "lower_mark_eV": -7.7, "upper_mark_eV": -0.8}}, "states_at_the_fermi_level_per_eV_per_atom": 0.31, "mean_states_per_eV_per_atom_in_ranges_from_the_fermi_level": {"−1.5 to 0 eV": 0.48, "−0.3 to 0 eV": 0.32, "0 to 0.3 eV": 0.32, "0 to 1.5 eV": 0.64}, "shares_at_the_fermi_level_percent": {"Ti 3d": 58, "In 5p": 18, "In 5s": 3, "Ag 4d": 2, "Zn 3d": 1, "the rest": 18}, "states_at_the_fermi_level_per_eV_per_atom_of_its_element": {"Ti 3d": 0.71, "Ag 4d": 0.03, "Zn 3d": 0.008, "In 5s": 0.042, "In 5p": 0.22}}, "structure": {"cell": {"a": 2.995, "c": 7.785}, "sites": [["Ti", "1a", 0, 0, 0], ["Ag", "1a", 0, 0, 0.4461], ["Zn", "1b", 0.5, 0.5, 0.2256], ["In", "1b", 0.5, 0.5, 0.7209]], "relaxed_in": "r²SCAN", "starting_structure": "a calculated one from the Alexandria database"}, "ground_state": {"method": "r²SCAN", "program": "our DFT code", "energy_above_hull_meV_per_atom": 61, "magnetic_order": "antiferromagnetic"}, "notes_on_the_results": {"notes": ["Within 1.5 eV of the Fermi level the density of states, per eV and atom and averaged over about 0.1 eV, is highest (1.09) at +1.40 eV. Within 1.5 eV of the Fermi level it is lowest (0.30) at −0.05 eV."]}, "run_times": {"this_property": ["Our DFT code, r²SCAN single point with density of states (8 atoms, 432 k-points, 2,420-point k-mesh for the density of states, spin-polarised): 77 s on 16 vCPUs (AMD EPYC)."]}}